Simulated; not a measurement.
{"title": "Diffusion of Ca through WSi₂, by Si vacancies", "series": ["Ca in silicides, on a non-metal's site", "Guests in WSi₂, on the Si site"], "method": "Plane-wave PAW DFT in our DFT code, in a neutral periodic cell of the ideal crystal, of fixed size, at 0 K, with no zero-point energy or spin–orbit coupling. The learned potential PET-OMat-S 1.0 proposed starting structures, and gives none of the values. r²SCAN relaxed them with quicker settings: a 2×2×2 k-mesh, a smearing of 0.2 eV, coarser grids, larger cores for a host's late metals, and plane waves that fade out around 390 eV. r²SCAN's energies are single points at those structures, on a 5×5×5 mesh (interpolated from a coarser one) with that cutoff at 390 eV and a search for lower electronic and magnetic states, and are extrapolated from a smearing of 0.1 eV to none. PBEsol, RPBE and optB86b-vdW gave single points on the coarse mesh, with spin only where r²SCAN has moments and with those structures stretched to each one's own lattice, and take r²SCAN's correction for the mesh.", "search": "The potential found 15 forms and tried 66 paths between them. r²SCAN then made 17 relaxations, screened the saddles that could matter by single points, and made 10 climbing-image elastic bands, from bent starts. No saddle's vibrations were calculated. The search allows one vacancy, within 4.7 Å of the guest, and at most one host atom on a wrong site, so it leaves out clusters of vacancies. This is diffusion through the perfect lattice, while in a real film grain boundaries are often much faster.", "definitions": "The migration barrier is the highest saddle of the lowest path found on which the guest can travel without end, over the defect's lowest form. The pair has to travel as a whole, so the vacancy must also get round the guest, or leave it and come back. A binding energy is positive where the two attract. The activation energies are the highest saddle over the lone guest on its site, with and without the cost of making the vacancy, and hold at low temperature while few guests are paired. But where a vacancy costs less than the binding energy, most guests on these sites are paired in equilibrium, so the one with equilibrium vacancies counts from the pair, and equals the migration barrier. Clusters aren't allowed for. A guest that prefers another sort of site has to pay that difference too. A removed host atom goes to a reservoir at either of two limits. Each is where the host meets that pure element (body-centred cubic W; diamond-cubic Si) or, if that comes first, where the other element's vacancies cost nothing. Each method has its own limits, which are named as in r²SCAN. These are outer bounds, which ignore antisites, the host's other compounds and any that the guest would form. A relaxation volume is by how much the defect would swell the crystal at a fixed shape (which the bulk modulus also assumes), and directions are on the conventional cell's three axes.", "known_errors": "Against measurements, the main method's activation energies with equilibrium vacancies, taken at a pure element's chemical potential or midway between the two and not at these records' narrower limits, were 51% off on average (2.25 eV, and at worst 101% too high, for Mo in MoSi₂) for 10 cases in TiC, ZrC, NbC, NiAl, MoSi₂, TiSi₂, CoSi₂ and TiN, and 9 were too high. That misses our mark for the values. The other functionals erred alike. The cell's size and the search's limits explain a part. The rest, which wasn't tested, is probably that real samples are off stoichiometry, and diffuse by clusters of defects or along boundaries. So diffusion in a real film may be many decades faster. The barrier wasn't checked apart from the other terms. In tests, a final mesh 1.6 times as dense moved 9 barriers by 0.01 eV on average (0.4% of their size, and 0.03 eV at most), and 21 vacancies' formation energies by 0.03 eV on average (1.4% of their size, and 0.13 eV at most). Cells of twice the size moved 14 barriers by 0.09 eV on average (3.0% of their size, and 0.39 eV at most), and 12 vacancies' formation energies by 0.07 eV on average (2.3% of their size, and 0.29 eV at most). VASP in our DFT code's place moved 7 barriers by 0.01 eV on average (0.3% of their size, and 0.02 eV at most), and 4 vacancies' formation energies by 0.01 eV on average (0.3% of their size, and 0.02 eV at most). The search can miss a lower path or form. Of 53 routes that a test searched again, twice as hard and with other potentials, 4 ended with a saddle or a resting form over 0.1 eV lower, and 2 with one that much higher, by up to 23% of the barrier. Binding energies are less sure in proportion. The denser mesh moved 7 of them by 0.03 eV on average (9% of their size, and 0.06 eV at most), and the larger cells moved 10 by 0.04 eV (10%, and 0.14 eV at most).", "host": {"name": "WSi₂", "structure": "tetragonal MoSi₂ type", "space_group": "I4/mmm (139)", "r²SCAN lattice constants, Å": [3.212, 3.212, 7.804], "r²SCAN bulk modulus, GPa": 234, "supercell": "192 sites, at least 15.03 Å from their images", "formation energy, eV per atom": {"r²SCAN": -0.31, "PBEsol": -0.45, "RPBE": -0.3, "optB86b-vdW": -0.31}, "r²SCAN mean Bader charges, e": {"W": 0.09, "Si": -0.04}, "r²SCAN chemical potentials, in eV from the pure elements'": {"Si-rich": {"W": -0.94, "Si": 0.0}}}, "values": {"migration barrier, eV": {"r²SCAN": 1.4, "PBEsol": 1.41, "RPBE": 1.37, "optB86b-vdW": 1.32}, "vacancy's formation energy, eV": {"against pure Si": {"PBEsol": 2.3, "RPBE": 1.8, "optB86b-vdW": 1.94}, "Si-rich": {"PBEsol": 2.3, "RPBE": 1.8, "optB86b-vdW": 1.94}}, "activation energy with equilibrium vacancies, eV": {"Si-rich": {"r²SCAN": 2.54, "PBEsol": 2.8, "RPBE": 2.33, "optB86b-vdW": 2.44}}, "binding energy of the lowest pair, eV": {"r²SCAN": 0.89, "PBEsol": 0.92, "RPBE": 0.85, "optB86b-vdW": 0.82}, "activation energy at a fixed concentration of vacancies, eV": {"r²SCAN": 0.51, "PBEsol": 0.49, "RPBE": 0.52, "optB86b-vdW": 0.5}, "r²SCAN binding energy of a pair 4.54 Å apart, partly with the quicker settings, eV": -0.04, "the path's highest hop that moves the guest": {"in which": "the guest moves 1.52 Å", "its top over the lowest pair, eV": {"r²SCAN": 0.23, "PBEsol": 0.17, "RPBE": 0.13, "optB86b-vdW": 0.16}}, "directions": "That barrier is for travel within the (0 0 1) plane or any equivalent. A vacancy that goes further than 4.7 Å from the guest wasn't tried, and might open more directions at that barrier.", "migration barrier in all three dimensions (an upper bound), eV": {"r²SCAN": 2.34, "PBEsol": 2.31, "RPBE": 2.2, "optB86b-vdW": 2.07}}, "rates": {"about": "Each is log₁₀ of a rate in s⁻¹, as ν exp(−E/kT) with that functional's energy. ν is 6.6 THz, the frequency in a sine-shaped well of the limiting hop's r²SCAN height, length and mass. That leaves out the entropy and the number of equivalent hops, which can add two or more decades, and an error of 0.1 eV is 0.75 decades at 400 °C.", "one pair's passages over the highest saddle": {"100 °C": {"r²SCAN": -6.1, "PBEsol": -6.2, "RPBE": -5.7, "optB86b-vdW": -5.0}, "400 °C": {"r²SCAN": 2.3, "PBEsol": 2.3, "RPBE": 2.5, "optB86b-vdW": 2.9}, "800 °C": {"r²SCAN": 6.2, "PBEsol": 6.2, "RPBE": 6.4, "optB86b-vdW": 6.6}}}, "the lowest form, in r²SCAN": {"form": "The guest is on a site of Si, 0.55 Å from its centre. Empty site: Si (2.1 Å from the guest).", "guest's nearest atoms' distances, Å": {"W": [2.59, 2.65, 2.91, 2.91, 3.2], "Si": [2.65, 2.65, 2.84, 2.84, 2.86, 2.92]}, "guest's Bader charge, e": 1.11, "guest's Bader volume, Å³": 10.7, "guest's moment, μB": 0.06, "relaxation volume, Å³": 8.9, "atoms around the guest (x y z from it, Å)": "W -0.41 0.41 -2.52; W 1.38 -1.38 1.78; Si -2.02 -1.34 -1.09; Si 1.34 2.02 -1.09; Si -0.23 -2.82 0.30; Si 2.82 0.23 0.30; Si -0.32 0.32 2.83; W -2.00 -1.34 1.64; W 1.34 2.00 1.64; Si -1.93 1.93 -1.05; W -1.96 1.96 1.60; Si -3.47 0.32 0.29; Si -0.32 3.47 0.29"}, "the highest saddle, in r²SCAN": {"on a hop in which": "an atom of Si moves 2.41 Å", "that atom's nearest atoms' distances, Å": {"Si": [2.37, 2.55, 2.93, 3.01], "W": [2.42, 2.52, 2.6], "Ca": [2.73]}, "guest's nearest atoms' distances, Å": {"W": [2.59, 2.81, 2.83, 2.85, 2.88], "Si": [2.66, 2.69, 2.72, 2.73, 2.77, 3.09, 3.2, 3.22]}, "guest's Bader charge, e": 1.08, "guest's Bader volume, Å³": 10.2, "guest's moment, μB": 0.0, "relaxation volume, Å³": 10.7, "atoms around the guest (x y z from it, Å)": "W -0.09 -0.07 -2.59; Si 1.65 -1.73 -1.17; Si -1.70 1.76 -1.11; Si -1.75 -1.72 -1.16; Si 1.34 2.23 -0.81; Si -0.06 -0.01 2.76; W 1.66 1.61 1.61; W 1.61 -1.72 1.57; W -1.76 1.59 1.58; W -1.72 -1.71 1.55; Si 3.08 -0.01 0.20; Si -0.05 -3.19 0.22; Si -3.21 -0.03 0.22"}, "path": {"about": "Energies here are r²SCAN's with the quicker settings, over form A, which is the lowest with the final ones. These hops can be repeated without end, and each round advances the guest by 1.61 Å along [0 1 0] on average.", "forms": {"A": {"energy, eV": 0.0, "form": "The guest is on a site of Si, 0.55 Å from its centre. Empty site: Si (2.1 Å from the guest)."}, "B": {"energy, eV": 1.29, "form": "The guest is on a site of Si, 0.18 Å from its centre. Empty site: Si (3.2 Å from the guest)."}}, "hops": [{"from": "A", "to": "B", "in which": "an atom of Si moves 2.41 Å", "top, eV": 1.46}, {"from": "B", "to": "A", "in which": "an atom of Si moves 2.41 Å", "top, eV": 1.46}, {"from": "A", "to": "A", "in which": "the guest moves 1.52 Å", "top, eV": 0.18}]}, "run_times": ["r²SCAN relaxation of the perfect supercell, in our DFT code (192 atoms): 130 s on 16 vCPUs (AMD EPYC).", "r²SCAN single points at the full cutoff, on the fine mesh with a search for lower electronic states, and on the coarse mesh, in our DFT code, 2 runs (191 to 192 atoms): 823 to 956 s each on 32 vCPUs (AMD EPYC).", "single points in PBEsol, RPBE, optB86b-vdW, in our DFT code, 2 runs (191 to 192 atoms): 189 to 265 s each on 8 vCPUs (AMD EPYC).", "relaxations of a reference crystal or molecule in each functional, in our DFT code, 8 runs (1 to 8 atoms): 4 to 53 s each on 8 vCPUs (AMD EPYC, Intel Xeon 6975P-C).", "a search for forms and paths with the learned potential PET-OMat-S 1.0, which only proposes structures (191 atoms): 905 s on 8 vCPUs (AMD EPYC).", "a stretch of the search for the lowest path, which is many r²SCAN relaxations and elastic bands, in our DFT code (191 atoms): 371 s on one H100.", "r²SCAN single points at the full cutoff, on the fine mesh with a search for lower electronic states, and on the coarse mesh, in our DFT code, 6 runs (191 to 192 atoms): 48 to 84 s each on one H100.", "single points in PBEsol, RPBE, optB86b-vdW, in our DFT code, 2 runs (191 to 192 atoms): 13 to 54 s each on one H100.", "a search for single sites' forms with the learned potential PET-OMat-S 1.0, which only proposes structures, 2 runs (191 to 192 atoms): 51 to 248 s each on 4 vCPUs (Intel Xeon).", "r²SCAN relaxations of one site, in our DFT code, 2 runs (191 to 192 atoms): 141 to 238 s each on 8 vCPUs (AMD EPYC, AMD EPYC 9755)."]}